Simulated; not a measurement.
{"formula": "BaCaNi3", "space_group": "P3m1", "property": "one free layer's structure and bands, and the energy to peel it off the crystal", "method": {"name": "r²SCAN+rVV10", "program": "dft", "known_error": "Layers with moments or a Hubbard U are all but untested against measurement, and in our tests of r²SCAN+rVV10 on others its exfoliation energies lay within the wide scatter of measurements for three crystals and 35% under the one measurement for a fourth, and of gapless layers only graphene has been compared, whose work function it put 0.3 eV too low."}, "notes": ["The layer is polar, so its work functions are for its lower face and then its upper one, by the heights in its structure.", "The layer's values leave out spin–orbit coupling.", "The free layer keeps the order of spins that it has within the crystal, and no other was tried.", "r²SCAN can give a metal moments that the real one lacks, so the layer's may be false, and so may the bands that it has with them.", "The layer was relaxed with about 14 Å of vacuum between its images, keeping its symmetry, and wasn't tested for distortions or unstable vibrations. Its cell is converged to about 0.3% by its stress, with any steps made between relaxations in fixed cells.", "The space group and the ground state are the bulk crystal's, as are the sizes of the errors in the later notes, though their warnings about the method hold for the layer too."], "caution": "Some of these results are doubtful; see the notes after them.", "structure": {"free_layer": {"layer_group_in_its_standard_setting": "p3m1", "cell": {"a": 4.066, "b": 4.066, "gamma": 120.0}, "columns": ["element", "x", "y", "height_Å", "moment_within_its_sphere_μB"], "atoms": [["Ba", 0.3333, 0.6667, 2.311, 0.02], ["Ca", 0.0, 0.0, -2.311, -0.01], ["Ni", 0.3333, 0.6667, -0.482, 0.28], ["Ni", 0.6667, 0.3333, -0.209, 0.48], ["Ni", 0.0, 0.0, 0.27, 0.2]], "relaxed_in": "r²SCAN+rVV10"}, "bulk_crystal": {"cell": {"a": 4.056, "c": 8.593}, "sites": [["Ba", "1a", 0, 0, 0], ["Ca", "1b", "1/3", "2/3", 0.4506], ["Ni", "1a", 0, 0, 0.6734], ["Ni", "1b", "1/3", "2/3", 0.7528], ["Ni", "1c", "2/3", "1/3", 0.7037]], "relaxed_in": "r²SCAN+rVV10", "starting_structure": "a calculated one from the Open Quantum Materials Database"}}, "values": {"exfoliation_energy_meV_per_Å2": 50.2, "exfoliation_energy_meV_per_atom": 143, "layer_band_gap_eV": 0.0, "layer_states_at_fermi_level_per_eV_per_atom": 0.79, "layer_work_function_eV": [3.14, 2.79], "layer_step_in_vacuum_level_eV": 0.35, "layer_magnetic_order": "ferromagnetic", "layer_net_moment_μB_per_formula_unit": 1.12, "layer_thickness_between_outermost_nuclei_Å": 4.62, "layer_strain_when_freed_percent": 0.2, "layer_spacing_in_the_crystal_Å": 8.59, "shortest_contact_between_layers_Å": 4.53}, "ground_state": {"method": "r²SCAN+rVV10", "program": "dft", "energy_above_hull_meV_per_atom": 62, "magnetic_order": "ferromagnetic", "kind_of_order_is_decided_in_this_method": false}, "notes_on_the_results": {"notes": ["Those differ slightly, which adds to the error of any difference between the runs, and can by itself fail a check.", "The shortest contact between the crystal's layers is Ba–Ca, which may be partly a chemical bond, unlike those in the van der Waals crystals of our tests.", "The remaining notes are on the crystal's structure and ground state.", "The magnetic order is undecided, since the lowest states are too close to rank with confidence. DFT often gives a metal weak moments that the real one lacks, so this one's may not be real."]}, "run_times": {"this_property": ["r²SCAN+rVV10 single point, 4 runs (5 atoms, 1,568 k-points, spin-polarised): 21 s to 1.8 min each on 16 vCPUs (AMD EPYC), summing to 3.4 min.", "r²SCAN+rVV10 single point, 2 runs (5 atoms, 196 k-points, spin-polarised, cell with vacuum): 89 s to 1.9 min each on 4 vCPUs (AMD EPYC).", "r²SCAN+rVV10 relaxation in a fixed cell, 3 runs (5 atoms, 196 k-points, spin-polarised, cell with vacuum): from 75 s (3 steps) to 91 s (4 steps) on 16 vCPUs (AMD EPYC), summing to 4.2 min.", "r²SCAN+rVV10 single point with band energies (5 atoms, 196 k-points, bands at 115 k-points, spin-polarised, cell with vacuum): 57 s on 16 vCPUs (AMD EPYC).", "Together these used 2.5 vCPU-hours."]}}